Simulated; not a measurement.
{"formula": "LiFeP2O7", "space_group": "P2_1", "property": "relaxed structure and formation energy", "method": {"name": "r²SCAN+U (U = 2.5 eV on Fe)", "program": "dft", "known_error": "On oxides and halides with a U in our tests, it missed measured formation enthalpies by 0.03 eV per atom and volumes by 1% on average. Its competing phases and elements may have used any of our builds. Put on one zero, their energies agreed within 0.13 meV per atom in nine of ten, but about one magnetic run in fifty ended in another state."}, "notes": ["The hull is built from a list of measured and predicted phases of these elements, in the same method. Most of those were relaxed by a learned potential and then loosely by DFT, which in a few left the potential's cell as it was.", "The energies of the metals with a U, and of O₂, F₂ and Cl₂, each have a shift that is fitted to measured formation enthalpies.", "A label such as P1 counts that element's sites, in the structure's order.", "The formation energy is relative to bcc Li, Fe's fitted energy, black P (measured enthalpies usually start from red P or else from white P, which lies higher) and O₂'s fitted energy.", "In our tests on oxides, the gap in r²SCAN with a U missed measured ones by 0.5 eV on average, and was about as often too wide as too narrow.", "r²SCAN+U can choose the wrong magnetic order, or give one to a crystal that really has none."], "structure": {"cell": {"a": 4.838, "b": 8.106, "c": 6.977, "beta": 109.28}, "sites": [["Li", "2a", 0.1768, 0, 0.1671], ["Fe", "2a", 0.2186, 0.3613, 0.2342], ["P", "2a", 0.2075, 0.0768, 0.5824], ["P", "2a", 0.4019, 0.6809, 0.0235], ["O", "2a", 0.0619, 0.5375, 0.3628], ["O", "2a", 0.134, 0.1648, 0.3792], ["O", "2a", 0.1902, 0.8253, 0.9807], ["O", "2a", 0.2458, 0.516, 0.0115], ["O", "2a", 0.3923, 0.9244, 0.5853], ["O", "2a", 0.3996, 0.2088, 0.7438], ["O", "2a", 0.3962, 0.1801, 0.1029]], "relaxed_in": "r²SCAN+U (U = 2.5 eV on Fe)", "before_relaxation": {"source": "a measured one from the Crystallography Open Database", "space_group": "P2_1", "cell": {"a": 4.809, "b": 8.057, "c": 6.928, "beta": 109.38}, "sites": [["Li", "2a", 0.197, 0, 0.181], ["Fe", "2a", 0.2195, 0.366, 0.234], ["P", "2a", 0.2061, 0.0864, 0.5834], ["P", "2a", 0.3992, 0.6869, 0.0198], ["O", "2a", 0.0619, 0.5462, 0.3611], ["O", "2a", 0.1318, 0.1776, 0.3813], ["O", "2a", 0.1859, 0.8316, 0.9802], ["O", "2a", 0.2481, 0.5216, 0.0103], ["O", "2a", 0.3918, 0.9357, 0.5817], ["O", "2a", 0.3985, 0.2176, 0.7475], ["O", "2a", 0.4029, 0.1882, 0.1099]]}}, "values": {"formation_energy_eV_per_atom": -2.387, "energy_above_hull_meV_per_atom": 0, "band_gap_eV": 3.0, "gap_is_direct": true, "least_direct_gap_eV": 3.0, "density_g_per_cm3": 3.04, "volume_Å3_per_atom": 11.74, "magnetic_order": "antiferromagnetic", "kind_of_order_is_decided_in_this_method": true, "net_moment_μB_per_formula_unit": 0.0, "dimensions_of_bonding": 3, "is_polar": true, "nearest_neighbours_Å": {"P–O": 1.51, "Li–O": 1.94, "Fe–O": 1.96}, "neighbours": {"Li": "4 O (2 at 1.94, 1 at 2.02 and 1 at 2.05 Å) [LiO₄, with angles of 83 to 173°]", "Fe": "6 O at 1.96 to 2.07 Å [FeO₆ octahedron, angles 80 to 101°]", "P1 and P2": "4 O at 1.51 to 1.61 Å", "O1 and O5": "1 P at 1.51 to 1.52 Å and 1 Fe at 1.96 to 1.97 Å (P–O–Fe 131 to 140°)", "O2, O3, O4 and O7": "1 P at 1.52 Å, 1 Fe at 2.00 to 2.07 Å and 1 Li at 1.94 to 2.05 Å", "O6": "2 P at 1.61 Å (129° apart)"}, "shortest_distances_of_other_pairs_Å": {"Li–Fe": 2.96}, "lowest_mixture_of_other_formulas": [{"formula": "Li9Fe3(PO4)2(P2O7)3", "space_group": "P-3c1", "share_of_atoms": 0.461, "formation_energy_eV_per_atom": -2.47, "structure_is_from": "the Materials Project"}, {"formula": "Fe4(P2O7)3", "space_group": "P2_1/c", "share_of_atoms": 0.389, "formation_energy_eV_per_atom": -2.243, "structure_is_from": "the Materials Project"}, {"formula": "LiFe2P5O16", "space_group": "Pc", "share_of_atoms": 0.15, "formation_energy_eV_per_atom": -2.334, "structure_is_from": "the Materials Project"}], "energy_above_that_mixture_meV_per_atom": -26}, "measured": ["Measured at an unlisted temperature: a = 4.809 Å, b = 8.057 Å, c = 6.928 Å and β = 109.38° (Rousse et al., Solid State Sciences 4, 973, 2002; COD 1532116). The relaxed volume is 2.0% larger. In the measured cell, the relaxed fractional coordinates put every atom within 0.13 Å of its measured place.", "The measured magnetic order is antiferromagnetic, slightly canted, at 5 K, by magnetisation measurements, on a single crystal (Liang et al., arXiv:1208.6182, 2012).", "The measured ordered moment of its Fe atoms is 4.6 μB, at 1.5 K (quoted by Guo et al., arXiv:2207.07592, 2022).", "The measured Néel temperature is 26.9 K, by ac susceptibility, on a single crystal (Liang et al., arXiv:1208.6182, 2012).", "The measured direction of the moments is mainly along the 4.8 Å axis, by neutron scattering, on a powder (quoted by Liang et al., arXiv:1208.6182, 2012).", "A real order can be non-collinear, or repeat over a longer distance than any of the few arrangements that are calculated.", "An ordered moment that is measured by neutrons includes the orbital part, and in an antiferromagnet is lowered by zero-point fluctuations of the spins, while a calculated one is the spin within a sphere.", "Measured: optical gap 2.58 eV (single crystal, absorption edge in optical transmission).", "Measured: volume 11.51 Å³/atom (diffraction)."], "notes_on_the_results": {"notes": ["DFT reaches this structure both by itself and after a learned potential has taken the relaxation's first steps. No distortion of lower symmetry was looked for, except any that an order of spins or orbitals brings, so the crystal may be unstable against one.", "Through its 4 O, Li shares edges with 2 Fe, and corners with 4 P. Through its 6 O, Fe shares edges with 2 Li, and corners with 6 P. Through its 4 O, P1 shares corners with 1 Li, 3 Fe and 1 P (P–O–P 129°). Through its 4 O, P2 shares corners with 3 Li, 3 Fe and 1 P (P–O–P 129°).", "Another structure of this formula, one from the Materials Project in space group C2, lies 4 meV per atom above the crystal, which counts as a tie, and its volume is about 10% smaller.", "The relaxed crystal is itself among the listed phases, one from the Materials Project, and the Materials Project or the COD lists a sample in its space group.", "Occupations of the d shells' natural orbitals, out of 1 for each spin, with U = 2.5 eV on Fe: Fe, majority 1.00 × 2, 0.99 × 3 and minority 0.22 × 2, 0.09 × 2, 0.06.", "The band gap is direct, at the zone-boundary point k = (0, 0, 0.5). Here k is in the reciprocal axes of the conventional cell."]}, "run_times": {"relaxation_and_ground_state": ["The learned potential PET-OMat, first guess at the structure, which DFT may not use (22 atoms): 11 s on 4 vCPUs (AMD EPYC).", "r²SCAN+U single point, 5 runs (22 atoms, 40 k-points): from 12 s (light settings) to 35 s (spin-polarised) on 4 vCPUs (AMD EPYC), summing to 2.1 min.", "r²SCAN+U single point, 15 runs (spin-polarised): from 9 s (22 atoms, 48 k-points, light settings) to 35 s (22 atoms, 144 k-points) on 16 vCPUs (AMD EPYC), summing to 4.2 min.", "r²SCAN+U relaxation, 2 runs (22 atoms, spin-polarised, 6 steps): 18 s (24 k-points) and 20 s (40 k-points) on 16 vCPUs (AMD EPYC).", "r²SCAN+U single point with band energies, 2 runs (22 atoms, 144 k-points, spin-polarised): 46 s (bands at 62 k-points) and 91 s (bands at 154 k-points) on 16 vCPUs.", "Together these used 2.1 vCPU-hours."]}}